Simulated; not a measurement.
{"formula": "K3Pa2NpSe6", "space_group": "C2/m", "property": "relaxed structure and formation energy", "method": {"name": "r²SCAN+rVV10", "program": "dft", "known_error": "On compounds of Pa to Cm in our tests, with or without rVV10, it missed over 50 measured formation enthalpies by 0.07 to 0.08 eV per atom and 147 volumes by 2.2% on average."}, "notes": ["A learned potential took the relaxation's first steps, and DFT finished it. No distortion of lower symmetry was looked for, except any that an order of spins or orbitals brings, so the crystal may be unstable against one.", "The values with spin–orbit coupling rest on a further run, with no atom moved and the spins started along c. All the others leave it out. With Pa to Cm we haven't tested the coupling's effect on the formation energy against measurement, and it can differ much between functionals and between programs.", "The hull is built from a list of measured and predicted phases of these elements, in the same method. Most of those were relaxed by a learned potential and then loosely by DFT, which in a few left the potential's cell as it was.", "In our tests the cohesive energies of Th to Cm missed by up to 1 eV per atom.", "The states at the Fermi level are averaged over about 0.1 eV.", "A label such as K1 counts that element's sites, in the structure's order.", "The formation energy is relative to bcc K, tetragonal Pa, α-Np and trigonal Se.", "Our list of phases has no other structure of this formula, so none was compared.", "Few compounds of Pa have been made, so a missing competing phase is likelier than usual.", "A partly filled 5f shell has several states in r²SCAN, and a calculation can end in one that is up to 0.1 eV per atom above the lowest, with another gap and another ranking of the magnetic orders.", "The moments on protactinium and neptunium are the spins alone, without the orbital moment, which opposes the spin and is usually as large or larger. The real moments on protactinium and neptunium, and their order, may be quite different, or they may vanish.", "Protactinium and neptunium have no stable isotopes, so this crystal is radioactive.", "r²SCAN puts the filled 5f levels of protactinium and neptunium too high and the empty ones too low, which can close a gap.", "r²SCAN+rVV10 can give a metal moments that are too large, or that the real one lacks, and can choose the wrong order."], "caution": "Some of these results are doubtful; see the notes after them.", "values": {"formation_energy_eV_per_atom": -1.637, "energy_above_hull_meV_per_atom": 23, "cohesive_energy_eV_per_atom": 4.77, "band_gap_eV": 0.0, "states_at_fermi_level_per_eV_per_atom": 0.36, "unenhanced_sommerfeld_coefficient_mJ_per_K2_per_mol_of_atoms": 0.86, "density_g_per_cm3": 6.1, "volume_Å3_per_atom": 29.27, "magnetic_order": "antiferromagnetic", "kind_of_order_is_decided_in_this_method": false, "net_moment_μB_per_formula_unit": 0.0, "formation_energy_with_spin_orbit_eV_per_atom": -1.617, "band_gap_with_spin_orbit_eV": 0.0, "states_at_fermi_level_with_spin_orbit_per_eV_per_atom": 0.4, "dimensions_of_bonding": 3, "is_polar": false, "nearest_neighbours_Å": {"Pa–Se": 2.91, "Np–Se": 2.95, "K–Se": 3.23}, "neighbours": {"K1": "6 Se (2 at 3.23 and 4 at 3.25 Å) [KSe₆ octahedron, angles 79 to 101°]", "K2": "6 Se at 3.26 to 3.29 Å [KSe₆ octahedron, angles 79 to 101°]", "Pa": "6 Se (1 at 2.91 and 5 at 2.93 Å) [PaSe₆ octahedron]", "Np": "6 Se (4 at 2.95 and 2 at 2.96 Å) [NpSe₆ octahedron, angles 87 to 93°]", "Se1": "2 Pa at 2.93 Å, 1 Np at 2.96 Å and 3 K (2 at 3.27 and 1 at 3.28 Å)", "Se2": "3 Pa (1 at 2.91 and 2 at 2.93 Å) and 3 K (1 at 3.23 and 2 at 3.26 Å)", "Se3": "1 Pa at 2.93 Å, 2 Np at 2.95 Å and 3 K (2 at 3.25 and 1 at 3.29 Å)"}, "lowest_mixture_of_other_formulas": [{"formula": "K2PaSe3", "space_group": "C2/m", "share_of_atoms": 0.5, "formation_energy_eV_per_atom": -1.662, "structure_is_from": "Alexandria"}, {"formula": "KNpSe2", "space_group": "R-3m", "share_of_atoms": 0.333, "formation_energy_eV_per_atom": -1.807, "structure_is_from": "Alexandria"}, {"formula": "PaSe", "space_group": "C2/m", "share_of_atoms": 0.167, "formation_energy_eV_per_atom": -1.358, "structure_is_by_analogy": true}], "energy_above_that_mixture_meV_per_atom": 23}, "structure": {"cell": {"a": 19.564, "b": 4.155, "c": 9.16, "beta": 109.36}, "sites": [["K", "2a", 0, 0, 0], ["K", "4i", 0.3347, 0, 0.6642], ["Pa", "4i", 0.3303, 0, 0.1604], ["Np", "2c", 0, 0, 0.5], ["Se", "4i", 0.1602, 0, 0.6079], ["Se", "4i", 0.173, 0, 0.0677], ["Se", "4i", 0.4888, 0, 0.264]], "relaxed_in": "r²SCAN+rVV10", "before_relaxation": {"source": "a calculated one from the Alexandria database", "space_group": "C2/m", "cell": {"a": 19.774, "b": 4.183, "c": 9.211, "beta": 110.61}, "sites": [["K", "2a", 0, 0, 0], ["K", "4i", 0.3348, 0, 0.6655], ["Pa", "4i", 0.3331, 0, 0.1658], ["Np", "2c", 0, 0, 0.5], ["Se", "4i", 0.1597, 0, 0.6084], ["Se", "4i", 0.1751, 0, 0.063], ["Se", "4i", 0.4892, 0, 0.2687]]}}, "notes_on_the_results": {"notes": ["Through its 6 Se, Pa shares edges with 4 Pa and 2 Np. Through its 6 Se, Np shares edges with 4 Pa and 2 Np. That count leaves out K.", "The magnetic order is undecided, since the lowest states are too close to rank with confidence."]}, "run_times": {"relaxation_and_ground_state": ["The learned potential PET-OMat, first guess at the structure, which DFT may not use (12 atoms): 8 s on 4 vCPUs (AMD EPYC).", "r²SCAN+rVV10 single point (12 atoms, 24 k-points, spin-polarised): 2.6 min on 4 vCPUs (Intel Xeon).", "r²SCAN+rVV10 single point, 16 runs (spin-polarised): from 76 s (12 atoms, 160 k-points, light settings) to 25 min (24 atoms, 80 k-points, light settings) on 16 vCPUs, summing to 1.9 h.", "r²SCAN+rVV10 relaxation (12 atoms, 108 k-points, spin-polarised, 6 steps): 6.3 min on 16 vCPUs (Intel Xeon).", "r²SCAN+rVV10 single point with band energies (24 atoms, 144 k-points, bands at 123 k-points, spin-polarised): 8.2 min on 16 vCPUs (Intel Xeon).", "r²SCAN+rVV10 single point with density of states (24 atoms, 40 k-points, 320-point k-mesh for the density of states, spin-polarised): 97 s on 16 vCPUs (AMD EPYC).", "r²SCAN+rVV10+SOC single point with density of states (24 atoms, 40 k-points, 320-point k-mesh for the density of states): 35 min on 16 vCPUs (AMD EPYC).", "Together these used 44 vCPU-hours."]}}